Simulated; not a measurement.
{"formula": "K3Cu3Th2S7", "space_group": "Cmcm", "property": "an insulator's quasiparticle gap, as photoemission measures it", "method": {"name": "G₀W₀, starting from the crystal as relaxed in r²SCAN", "program": "dft", "settings": {"start": "r²SCAN"}, "as_run": ["G₀W₀ from r²SCAN, by the DFT code, on the structure that r²SCAN relaxed in the DFT code, with the screening's full dependence on frequency and without spin–orbit coupling or phonons. G₀W₀'s gap includes the effect of the self-energy's off-diagonal terms."], "by_quantity": ["band gap, least direct gap: G₀W₀ from r²SCAN"], "in_general": "One step of many-body perturbation theory corrects a starting functional's band edges for screened exchange and correlation. Excitons, phonons and spin–orbit coupling, which usually lower absorption edges, are left out. Started from r²SCAN it averaged 0.1 eV above 24 simple solids' measured gaps, and started from HSE06 0.3, scattering by 0.2. Those tests extrapolated the basis, where this calculation takes the DFT code's correction for it, and their errors needn't hold where compact d or f levels form a band edge. None of these tests had the self-energy's off-diagonal terms. The DFT code calculates the quasiparticle levels. Our own scripts extrapolate them in k-points, apply the DFT code's correction for the incomplete basis and the effect of its off-diagonal terms, interpolate the corrections onto the crystal's denser bands, and for heavy atoms may estimate spin–orbit coupling from its effect in r²SCAN.", "caveats": ["Its structure was published in Pbcn, which lies within 0.1 Å of Cmcm, the group used here."]}, "caution": "Some of these results are doubtful; see the notes after them.", "values": {"band_gap_by_G₀W₀_from_r²SCAN_in_eV": 2.67, "least_direct_gap_by_G₀W₀_from_r²SCAN_in_eV": 2.67, "excess_of_the_least_direct_gap_over_the_band_gap_by_G₀W₀_from_r²SCAN_in_eV": 0}, "structure": {"cell": {"a": 4.057, "b": 14.172, "c": 24.698}, "sites": [["K", "4c", 0, 0.0693, 0.25], ["K", "8f", 0, 0.454, 0.5618], ["Cu", "4c", 0, 0.3417, 0.25], ["Cu", "8f", 0, 0.2627, 0.0372], ["Th", "8f", 0, 0.1904, 0.6418], ["S", "4c", 0, 0.7496, 0.25], ["S", "8f", 0, 0.1427, 0.532], ["S", "8f", 0, 0.1819, 0.1196], ["S", "8f", 0, 0.4346, 0.1728]], "relaxed_in": "r²SCAN", "starting_structure": "a calculated one from the Materials Project"}, "notes_on_the_results": {"notes": ["G₀W₀ from r²SCAN, by the DFT code, on the structure that r²SCAN relaxed in the DFT code, with the screening's full dependence on frequency and without spin–orbit coupling or phonons. G₀W₀'s gap includes the effect of the self-energy's off-diagonal terms.", "Band gap by G₀W₀: 2.67 eV, direct, at the zone-boundary point k = (0, 1, 0). Other k-points, in another valley or along a flat band, lie so near an edge in energy that whether the gap is direct is too close to tell. Taken at face value, the valence band is 0.01 eV lower at Γ than at the zone-boundary point k = (0, 1, 0), and the conduction band is 0.16 eV higher at a point near k = (0, 0.5, 0.5) than at the zone-boundary point k = (0, 1, 0). Here k is in the reciprocal axes of the conventional cell.", "In r²SCAN, G₀W₀'s two edge states lie 1.61 eV apart. With bare exact exchange in place of r²SCAN's exchange and correlation they would lie 11.2 eV apart, so screening and the bands' mixing together take back 8.5 eV. The quasiparticles' weights Z are 0.71 at the top and 0.79 at the bottom.", "Convergence: 12 k-points, with the screening and the empty bands cut off at 100 eV, give an unconverged 2.11 eV between the two states that form the edges once the basis is corrected, but before the bands mix. Extrapolating the mesh, from 5 and 12 points, changes that by 0.00 eV. The DFT code's own correction for the incomplete basis, taken from two further runs on that finer mesh, one without it and one with it and with the program's own choice of bands and screening cutoff, changes it by +0.59 eV. The self-energy's off-diagonal terms, which let the bands mix, are from one more run on that mesh, with more bands, and change the gap by −0.03 eV. The numerical error is about ±0.26 eV, mostly from the basis. That error's share from the basis isn't measured for this crystal, but is taken as 40% of the correction, and at least 0.25 eV. That of the mixing is taken as 2% of the gap.", "r²SCAN can mix the empty f levels of Th with the d levels, which the off-diagonal terms can undo. The weights Z, the gaps between the same states and any remark on the bands' order are for the states before they mix. The compact d and f levels of Cu and Th converge very slowly with the basis in GW, so where they form a band edge, the gap rests on the DFT code's correction for that basis, and may be off by a few tenths of an eV. Spin–orbit coupling changes r²SCAN's gap by under 0.02 eV.", "The self-energy's off-diagonal terms, which G₀W₀ usually leaves out, are included here. They change its band gap by −0.03 eV, and that figure may be off by an amount that isn't measured for this crystal. But for Th their effect is less sure, and may be overstated."], "on_the_method": {"caveats": ["r²SCAN can mix the empty f levels of Th with the d levels, which the off-diagonal terms can undo. The weights Z, the gaps between the same states and any remark on the bands' order are for the states before they mix. The compact d and f levels of Cu and Th converge very slowly with the basis in GW, so where they form a band edge, the gap rests on the DFT code's correction for that basis, and may be off by a few tenths of an eV.", "The self-energy's off-diagonal terms, which G₀W₀ usually leaves out, are included here. They change its band gap by −0.03 eV, and that figure may be off by an amount that isn't measured for this crystal. But for Th their effect is less sure, and may be overstated.", "The numerical error is about ±0.26 eV, mostly from the basis. That error's share from the basis isn't measured for this crystal, but is taken as 40% of the correction, and at least 0.25 eV. That of the mixing is taken as 2% of the gap."], "uncertainty_of_the_calculation": {"band gap": "0.26 eV"}}}, "run_times": {"this_calculation": ["G₀W₀@r²SCAN quasiparticle energies with their ground state (30 atoms, 5 k-points, 1,762 bands, 100 eV screening cutoff): 55 s on 16 vCPUs (AMD EPYC).", "G₀W₀@r²SCAN quasiparticle energies with their ground state (30 atoms, 12 k-points, 1,762 bands, 100 eV screening cutoff): 3.3 min on 60 vCPUs (AMD EPYC).", "G₀W₀@r²SCAN quasiparticle energies without the basis correction, with their ground state (30 atoms, 12 k-points, 1,762 bands, 100 eV screening cutoff): 3.6 min on 16 vCPUs (Intel Xeon).", "G₀W₀@r²SCAN quasiparticle energies with the basis correction, with their ground state (30 atoms, 12 k-points, 1,067 bands, 100 eV screening cutoff): 2.9 min on 16 vCPUs (Intel Xeon).", "G₀W₀@r²SCAN quasiparticle energies with the basis correction and off-diagonal terms, with their ground state (30 atoms, 12 k-points, 1,279 bands, 100 eV screening cutoff): 23 min on 16 vCPUs (Intel Xeon).", "r²SCAN single point with band energies (30 atoms, 20 k-points, bands at 3 k-points): 18 s on 4 vCPUs (AMD EPYC).", "r²SCAN+SOC single point with band energies (30 atoms, 20 k-points, with a search for the band edges over many further k-points): 84 s on 16 vCPUs (AMD EPYC).", "Together these used 12 vCPU-hours."]}}